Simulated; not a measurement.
{"formula": "Na3Mn2HfS6", "space_group": "C2/m", "property": "band gap", "method": {"name": "HSE06, without phonons or spin–orbit coupling", "program": "dft", "known_error": "In our tests HSE06 left no gap in two magnets that are measured to have one of about 1 eV or more."}, "notes": ["The calculation keeps the crystal's symmetry, so it could miss a gap that needs orbitals or charges to order, or atoms to pair.", "The remaining notes are on the crystal's structure and ground state.", "Without a U, r²SCAN can turn an insulating sulfide or selenide with moments into a metal, as r²SCAN did GaV₄S₈ in our tests, though most such metals had no gap in HSE06 either.", "r²SCAN can give a metal moments that are too large, or that the real one lacks, and can choose the wrong order."], "caution": "The crystal's structure or ground state is in some doubt; see the notes after the results.", "structure": {"cell": {"a": 6.533, "b": 10.88, "c": 6.955, "beta": 109.18}, "sites": [["Na", "2a", 0, 0, 0], ["Na", "4g", 0, 0.3344, 0], ["Mn", "4h", 0, 0.1706, 0.5], ["Hf", "2d", 0, 0.5, 0.5], ["S", "4i", 0.2299, 0, 0.7033], ["S", "8j", 0.2276, 0.3314, 0.7186]], "relaxed_in": "r²SCAN", "starting_structure": "a calculated one from the Alexandria database"}, "values": {"band_gap_eV": 0.0}, "ground_state": {"method": "r²SCAN", "program": "dft", "energy_above_hull_meV_per_atom": 26, "band_gap_eV": 0.0, "band_gap_with_spin_orbit_eV": 0.0, "magnetic_order": "antiferromagnetic", "kind_of_order_is_decided_in_this_method": false}, "notes_on_the_results": {"notes": ["The remaining notes are on the crystal's structure and ground state.", "The magnetic order is undecided, since the lowest states are too close to rank with confidence.", "The ground state's Fermi level lies about 0.4 eV below a gap of about 1.0 eV, with 2 holes between them for every 24 atoms."]}, "run_times": {"this_property": ["HSE06 single point with band energies, 2 runs (24 atoms, 32 k-points, bands at 5 k-points, spin-polarised): 2.2 to 2.5 min each on 32 vCPUs (Intel Xeon).", "PBEsol+U single point, 2 runs (24 atoms, 8 k-points, spin-polarised): 24 to 28 s each on 4 vCPUs (Intel Xeon).", "PBEsol+U search for the lowest filling of the orbitals (24 atoms, 8 k-points, spin-polarised, light settings): 74 s on 4 vCPUs (Intel Xeon).", "Together these used 2.7 vCPU-hours."]}}